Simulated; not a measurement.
{"formula": "La2SnF8", "space_group": "C2/m", "property": "vacancy", "of": {"defect": "F vacancy", "site": ["F", "4i", 0.4731, 0, 0.2219], "charge": 0}, "method": {"name": "r²SCAN supercell, relaxed in a fixed cell", "program": "dft", "known_error": "In 25 pure metals the vacancy's energy was 0.3 eV from the measured one on average and up to 1.1 eV off, and five vacancies other than O's in compounds with a gap were 0.2 to 1.1 eV too low; no alloy or metallic compound was checked, and of magnetic compounds only two oxides, whose O vacancies were 0.3 and 0.9 eV too high."}, "notes": ["It is in a supercell of 99 atoms that repeats every 12.0 Å.", "In the compound the chemical potential of F is at most its element's, and wherever it is lower, the vacancy costs less by as much.", "Only the neutral defect was calculated, though in a crystal with a gap a charged one may cost less.", "An element's sites are numbered in the order in which the structure lists them.", "The values leave out spin–orbit coupling.", "The remaining notes are on the crystal's structure and ground state.", "The gap of a halide in r²SCAN is typically 25 to 35% too narrow, by our tests."], "caution": "Some of these results are doubtful; see the notes after them.", "values": {"formation_energy_with_its_atom_put_in_its_element_eV": 5.34, "the_same_with_no_atom_moved_eV": 5.75, "element_as": "F₂ molecules", "change_of_net_moment_muB": 1.0}, "structure": {"cell": {"a": 14.515, "b": 4.006, "c": 5.841, "beta": 112.19}, "sites": [["La", "4i", 0.3286, 0, 0.3261], ["Sn", "2a", 0, 0, 0], ["F", "4i", 0.0973, 0, 0.4479], ["F", "4i", 0.1754, 0, 0.9542], ["F", "4i", 0.2896, 0, 0.6859], ["F", "4i", 0.4731, 0, 0.2219]], "relaxed_in": "r²SCAN", "starting_structure": "a calculated one from the Alexandria database"}, "ground_state": {"method": "r²SCAN", "program": "dft", "energy_above_hull_meV_per_atom": 64, "magnetic_order": "none"}, "notes_on_the_results": {"notes": ["Another defect let the crystal relax to a form that is 4 meV per atom lower, so the crystal is unstable at 0 K.", "Of the sites that DFT relaxed, the cheapest is F4.", "Relaxing moves the nearest atoms: 1 La by 0.01 Å inwards; 2 Sn by 0.29 Å inwards; 4 F by between 0.09 Å inwards and 0.03 Å outwards. The distances that shorten by 0.4 Å or more, to under 3.6 Å, are 1 F–La from 3.08 to 2.50 Å, 1 F–La from 3.08 to 2.62 Å and 2 F–Sn from 3.98 to 3.51 Å. One further F atom moves by 0.8 Å.", "The crystal's gap in r²SCAN is 4.67 eV, and the vacancy leaves 1.0 electrons in it, about 2.5 eV above the valence band, and 1.0 empty states in it, about 3.6 eV above the valence band. Further empty levels lie down to about 0.2 eV under the conduction band.", "The vacancy is set against the supercell relaxed without it, which lies 0.16 eV under the undistorted crystal. A learned potential (PET-OMat) gave DFT its first guesses, and found no other low minimum by pushing the atoms around this vacancy. DFT also started from the undistorted crystal, and that gave the form that counts. Also relaxed: F4 from its first guess, 0.12 eV higher (its largest move is F's 0.50 Å, its shortest new contact is F–La at 2.58 Å and its highest filled level lies about 2.3 eV above the valence band); F1 from its first guess, 0.17 eV higher (its largest move is F's 0.97 Å, its shortest new contact is F–La at 2.37 Å and its highest filled level lies about 3.1 eV above the valence band); F1 from the undistorted crystal, 0.21 eV higher (its largest move is F's 0.60 Å, its shortest new contact is F–La at 2.52 Å and its highest filled level lies about 2.8 eV above the valence band); F3 from the undistorted crystal, 0.30 eV higher; F2 from its first guess, whose vacancy moves to a neighbouring F1 site, 0.39 eV higher; F2 from the undistorted crystal, 0.49 eV higher."]}, "run_times": {"this_property": ["The learned potential PET-OMat, relaxations of a supercell with a vacancy (98 atoms, 4 defect positions): 4.2 min on 16 vCPUs (AMD EPYC).", "r²SCAN relaxation in a fixed cell, 15 runs (4 k-points): from 38 s (99 atoms, 6 steps) to 1.9 min (98 atoms, 20 steps) on 16 vCPUs, summing to 19 min.", "r²SCAN single point, 24 runs: from 17 s (98 atoms, 4 k-points) to 1.7 min (98 atoms, 16 k-points, spin-polarised) on 16 vCPUs (AMD EPYC), summing to 16 min.", "r²SCAN single point, 2 runs (11 atoms): 5 s (36 k-points) and 8 s (144 k-points) on 4 vCPUs (AMD EPYC).", "Together these used 10 vCPU-hours.", "Its runs, timed or not, include those on the perfect crystal, but not any shared ones behind its element's energy."]}}